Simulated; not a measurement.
{"formula": "BaGeTeO6", "space_group": "P-6c2", "property": "point defect", "of": {"defect": "Ge on Te's site"}, "method": {"name": "r²SCAN supercell at one k-point, searched from several starting structures in PBEsol, relaxed in VASP, given its energies by single points in our DFT code, corrected for its size, and set against HSE06's band edges", "program": "VASP 6.6.1 for the supercells' structures, with our DFT code for their energies, our DFT code for the band edges and the permittivity, and pydefect 0.10.1 for the correction", "known_error": "This sort of defect wasn't checked systematically, but donors' levels deeper than 0.1 eV were 0.4 eV from measured ones on average, and anion vacancies' 0.6 eV, and localised holes were up to 0.8 eV too deep; formation energies were 0.5 eV off for Schottky and Frenkel pairs, nearly all in halides, and a like calculation of neutral oxygen vacancies was 0.8 eV off. All those tests but the oxygen vacancies' had VASP's energies for the supercells, and not our DFT code's. The cells weren't relaxed again in our DFT code, which would usually change the energies only slightly. A capture's relaxation and emission peak are more sensitive to that."}, "notes": ["Charges from +2 to −2 were calculated, in a supercell of 72 atoms whose images lie 10.2 Å apart. There, at one mean-value k-point, away from Γ, VASP relaxed 20 defect structures with PBEsol, and then, with r²SCAN, the best at each charge that the defect held. A relaxation stops, often at its first step in the second functional, once it is predicted to gain under 4 meV more in the first or 8 meV in the second, and that gain is counted. One that runs out of steps may have up to 50 meV left. The size correction (after Kumagai and Oba) uses a static permittivity of 7.7 to 9.7 by axis.", "The remaining notes are on the crystal's structure and ground state.", "The gap in r²SCAN is typically 20 to 30% too narrow, by our tests."], "caution": "Some of these results are doubtful; see the notes after them.", "values": {"host_band_gap_eV": 4.95, "stable_charges": [1, -1, -2], "further_charges_may_be_stable": true, "transition_levels": [{"charges": "+1/-1", "above_valence_band_eV": null, "below_conduction_band_eV": null}, {"charges": "-1/-2", "above_valence_band_eV": 2.82, "below_conduction_band_eV": 2.12, "kind": "hole localised at the defect"}], "formation_energy_with_fermi_level_at_valence_band_top_eV": {"+1": 2.44, "-1": 4.92, "-2": 7.75}, "formation_energy_with_fermi_level_in_mid_gap_eV": 2.45, "growth_for_these_energies": {"favours_the_defect": "most", "chemical_potentials_from_elements_at_0_K_eV": {"Ge": -3.42, "Te": -1.86}, "in_equilibrium_with": ["O₂ gas at 1000 K and 1 bar", "solid BaGe₄O₉ from the Materials Project", "solid BaGeO₃ from OQMD"]}, "opposite_growth": {"chemical_potentials_from_elements_at_0_K_eV": {"Ge": -3.78, "Te": -1.23}, "in_equilibrium_with": ["solid BaTe₂O₆ from the Materials Project"], "adds_to_formation_energy_eV": 0.99}, "unpaired_electrons": {"+1": 1, "-1": 1, "-2": 0}, "capture_of_a_carrier": {"charge_before": -1, "captures": "electron", "zero_phonon_line_eV": 2.12, "relaxation_energy_eV": 1.5, "mean_phonon_energy_meV": 67, "huang_rhys_factor": 22.5, "classical_barrier_to_nonradiative_capture_eV": 0.06, "emission_peak_if_radiative_eV": null, "emission_width_at_300_K_eV": null}}, "structure": {"cell": {"a": 5.109, "c": 11.669}, "sites": [["Ba", "2b", 0, 0, 0.25], ["Ge", "2c", "1/3", "2/3", 0], ["Te", "2e", "2/3", "1/3", 0], ["O", "12l", 0.0039, 0.3885, 0.093]], "relaxed_in": "r²SCAN", "starting_structure": "a calculated one from the Open Quantum Materials Database"}, "ground_state": {"method": "r²SCAN", "program": "our DFT code", "energy_above_hull_meV_per_atom": 0, "magnetic_order": "none"}, "notes_on_the_results": {"notes": ["Aligned by the mean electrostatic potential, HSE06's valence-band top lies 0.79 eV below r²SCAN's, and its conduction-band bottom 0.33 eV above r²SCAN's, whose gap is 3.82 eV with the supercell's settings. These values leave out spin–orbit coupling, which hardly changes the ground state's gap. Unless it is said below, a deep level stays put while those edges move, so its depth changes by that edge's shift.", "The formation energies and levels are from single points in our DFT code with r²SCAN, at the same k-point, on the structures that VASP relaxed: the perfect cell's and the defect's at charges of +2, +1, 0, −1 and −2, and also as the trapped hole distorts it. The elements' energies are our DFT code's too, as the chemical potentials are. The structures, the spins, the orbitals that decide which states count and the relaxation that follows a capture are VASP's. So are r²SCAN's own gap and band edges above, and the energy by which the perfect crystal traps a carrier, which therefore compares only roughly with the energies here.", "The level (+1/−1) isn't settled, since if the localised hole comes out too deep, it comes out too near the valence band. The crossing (+1/−2) doesn't depend on that, and lies 1.77 eV above the valence-band top. At the level (−1/−2) the hole is localised on a pair of O that were 2.45 Å apart. Its energy is taken from the orbital that it empties, in the distorted cell with that orbital filled, since r²SCAN would spread it out, and moves with the valence-band top from r²SCAN to HSE06.", "At a charge of −2, it has 6 O at 1.91 Å, where Te had 6 O at 1.93 Å. At a charge of +1, with one unpaired electron and 90% of the atoms' spin on three O, it has 5 O at 1.78 to 1.91 Å, where Te had 6 O at 1.93 Å (of which 1 O is now 2.54 Å away), and lies 0.7 Å off the site, and one O atom has moved 0.9 Å towards the defect's site, and two O have formed a bond of 1.40 Å. At a charge of −1 the defect has the localised hole. It is shared by two O, which close from 2.45 to 2.18 Å and hold 44% of its orbital each.", "At a charge of −1 the defect can capture an electron from the conduction-band bottom, which frees 2.12 eV. The atoms then move, by 2.5 amu^½ Å in mass-weighted distance, and give 1.50 eV to phonons, so the emission peaks at 0.62 eV. Of that relaxation, 0.34 eV is the correction for the cell's size, mostly for the ions' polarisation beyond it. The motion and its forces are only those within the cell. By the forces that set off that motion, the phonons' mean energy is 67 meV, and so the Huang–Rhys factor is 23. That makes the band 0.75 eV wide at half its height in the cold, and 0.80 eV at 300 K. The two states' parabolas cross 0.06 eV up, which is the classical barrier to capture without light. Any error in HSE06's gap passes into these energies. Stiff modes rule the phonons' mean energy, so the Huang–Rhys factor is a lower bound. By these energies so much of what the capture frees goes to phonons that it would hardly give light, so its peak and width are only for information. The electron is taken from its band's edge, though by this method it first traps itself in this crystal, by 0.46 eV, which would lower the zero-phonon line by as much. In our tests in GaN, this method's emission peaks were 0.15 to 0.9 eV too low.", "This method gives each carrier all of its band edge's move from r²SCAN to HSE06, or none of it, though a carrier may really take a part. Carriers that several atoms near the defect share are given none, which may leave the calculated state too low at a charge of +1 and 0. So the energy at a charge of 0 turns on that, and isn't settled.", "By this method a hole also traps itself in the perfect crystal, by 0.85 eV, so no more than the rest of its depth binds it to the defect.", "These numbers aren't settled, and are only for information. With the Fermi level at the valence-band top, the formation energy came out at 4.21 eV at a charge of 0. Counted from the valence-band top, the runs put the level (+1/−1) at 1.24 eV.", "O₂ is taken as no richer than at 1000 K and 1 bar, and all else is at 0 K. With the Fermi level less than 1.07 eV below the conduction-band bottom its energy is below zero, so it would form until it had pushed the Fermi level back.", "Only the nearest neighbours are listed, so longer bonds may be left out. HSE06 often makes so wide a gap too narrow, by a few tenths of an eV or, in the widest, by over 2 eV, so levels may lie further from one edge or both than is given, and one just inside the true gap may be missed. The edges' error also passes into the formation energies of charged states, and of those with a shallow or localised carrier."]}, "run_times": {"this_property": ["Our DFT code, r²SCAN single point, 8 runs: from 15 s (18 atoms, 50 k-points) to 1.7 min (72 atoms, 1 k-point, spin-polarised, charged cell) on 4 vCPUs, summing to 7.5 min.", "Our DFT code, HSE06 single point with band energies (18 atoms, 32 k-points, bands at 1 k-point): 45 s on 16 vCPUs (AMD EPYC).", "Our DFT code, r²SCAN single point with band energies, 2 runs (18 atoms, 108 k-points): 17 s (bands at 14 k-points) and 20 s (bands at 4 k-points) on 4 vCPUs.", "Our DFT code, r²SCAN DFPT Γ-point phonons, permittivity and Born charges with their ground state (18 atoms, 50 k-points, further k-points of its own for the field's response): 74 s on 16 vCPUs (Intel Xeon).", "pydefect, finite-size charge corrections, 28 runs: 2 to 5 s each on 4 vCPUs (AMD EPYC), summing to 72 s.", "Its runs, timed or not, include those on the perfect crystal, and any on an element, but not those behind its hull of competing phases."]}}